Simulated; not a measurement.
{"material": "amorphous Hf₅₉Si₂₃Ta₁₁La₇ oxide", "family": "amorphous high-κ oxides", "design": {"base": "Hf", "second": "La", "second_percent": 7, "third": "Si", "third_percent": 23, "fourth": "Ta", "fourth_percent": 11, "nitrogen": 0}, "nominal_atomic_percent": {"Hf": 19.54, "La": 2.32, "O": 66.89, "Si": 7.62, "Ta": 3.64}, "method": "One cell of this glass, which learned potentials quenched from the melt and DFT then relaxed. One cell's values scatter about the glass's. Springs kept the hot anions from pairing. So fast a quench leaves more disorder than a real glass has, and the composition may really crystallise or unmix. VASP then calculated the cells in r²SCAN+rVV10 at one k-point, without spin. A cell counts as relaxed if no force is over 0.15 eV/Å. A learned potential proposes how the ions follow a strain or a field, and directions in which it slides are pinned. That can leave one cell's modulus a fifth too high. The moduli are Voigt's averages, an upper bound. Neighbours are counted within 1.32 times the cation's usual distance to its three nearest anions, and their means are over the cations. The mean bond length averages each kind of bond's median. The formation energy is from the elements' crystals and molecules, whose runs had their own cutoff and k-meshes, with no correction. The electrons' responses are plain r²SCAN's. The spectrum is of independent electrons on a finer mesh, with the empty bands raised by HSE06's shift. Tauc's line is fitted where α is 30,000 to 200,000 per cm, and no gap is given where it ends well below the cells' lowest transitions. The index is at 633 nm, from ε∞ in a finite field, with that spectrum's dispersion.", "check_against_measurements": {"summary": "Against measurements on dense films and bulk glasses of oxides and oxynitrides, this method's mean error, and its root-mean-square error in a change, were: density 1% low and 5% (45 cases); Young's modulus 18% low and 21% (29 cases); index 1% high and 3% (34 cases); dielectric constant κ 3% low and 37% (76 cases); Tauc gap 13% low and 23% (31 cases, and 1 with no value). Over amorphous materials of all sorts, they were 1% high and 2% for 50 bond lengths, and 1% high and 13% for 53 coordination numbers. No formation energy or thermal conductivity was compared.", "properties": {"density": {"bar": "met", "least_change_taken_as_resolved": "12%"}, "Young's modulus": {"bar": "missed, with an error in a change of 21% (23% among films), against a bar of 11% and 64% for predicting no change", "least_change_taken_as_resolved": "26%"}, "refractive index": {"bar": "missed, with an error in a change of 4.1% among films, against a bar of 3.5% and 19% for predicting no change", "least_change_taken_as_resolved": "7%"}, "dielectric constant κ": {"bar": "missed, with an error in a change of 37% (45% among films), against a bar of 15% and 90% for predicting no change", "least_change_taken_as_resolved": "57%"}, "Tauc gap": {"bar": "missed, with an error in a change of 23%, against a bar of 9% and 39% for predicting no change", "least_change_taken_as_resolved": "26%"}, "mean bond length": {"bar": "missed, with an error in a change of 2.7% among films, against a bar of 2% and 22% for predicting no change", "least_change_taken_as_resolved": "4%"}, "mean coordination number": {"bar": "missed, with an error in a change of 13% (15% among films), against a bar of 10% and 69% for predicting no change", "least_change_taken_as_resolved": "17%"}}}, "atoms_in_the_cell": {"Hf": 20, "La": 2, "O": 69, "Si": 8, "Ta": 4}, "density_g_per_cm3": 7.113, "youngs_modulus_gpa": 124.053, "mean_coordination": 5.882, "mean_bond_length_angstrom": 2.044, "formation_energy_ev_per_atom": -3.431, "static_dielectric_constant": 12.559, "refractive_index": 1.927, "tauc_gap_ev": 5.322, "bulk_modulus_gpa": 97.974, "shear_modulus_gpa": 48.121, "electronic_dielectric_constant": 3.615, "hse06_gap_between_levels_at_gamma_ev": 5.055, "failures": [], "structure_from_the_learned_potential": {"cubic_cell_side_angstrom": 11.319, "positions_angstrom": {"Hf": [[3.164, 2.968, 8.702], [8.157, 1.623, 2.412], [0.81, 4.403, 6.933], [4.614, 0.458, 7.632], [5.672, 8.069, 4.537], [0.249, 2.541, 4.418], [0.096, 3.802, 10.047], [0.744, 7.44, 8.171], [0.078, 7.105, 0.71], [9.855, 8.943, 10.126], [10.367, 9.947, 6.604], [10.902, 0.912, 0.618], [2.584, 8.1, 2.723], [5.994, 0.893, 10.687], [9.984, 9.679, 2.588], [8.151, 5.861, 0.06], [4.949, 6.294, 10.014], [1.053, 0.346, 9.27], [10.211, 3.933, 1.778], [2.484, 4.627, 0.821]], "La": [[9.129, 1.78, 7.697], [5.723, 3.929, 1.833]], "O": [[1.046, 2.939, 8.262], [6.937, 6.534, 4.453], [3.965, 10.025, 7.167], [0.301, 6.275, 6.303], [11.139, 0.099, 7.624], [6.52, 1.629, 1.203], [2.464, 10.174, 9.745], [0.244, 8.031, 2.811], [0.367, 2.832, 0.886], [4.695, 1.736, 9.508], [4.783, 4.407, 8.842], [2.603, 0.806, 2.591], [9.188, 11.276, 1.679], [10.276, 8.638, 8.11], [10.256, 9.316, 4.631], [4.166, 0.243, 0.49], [5.68, 10.062, 10.714], [2.128, 9.727, 3.869], [10.216, 2.166, 3.039], [2.033, 6.713, 1.338], [0.414, 4.414, 3.175], [0.366, 5.443, 8.684], [8.251, 3.685, 2.479], [7.839, 0.576, 4.073], [5.896, 2.861, 3.925], [2.556, 9.406, 1.213], [6.773, 6.704, 10.268], [4.348, 2.366, 6.86], [0.514, 5.179, 0.264], [0.528, 7.922, 10.17], [2.599, 7.983, 8.009], [1.71, 0.826, 0.066], [7.698, 1.718, 9.883], [10.723, 3.101, 6.072], [5.26, 4.721, 6.119], [5.535, 8.625, 8.461], [8.546, 10.934, 6.403], [9.797, 6.617, 4.479], [11.063, 1.737, 9.993], [2.684, 0.998, 8.267], [0.982, 0.728, 4.611], [6.612, 9.713, 5.007], [1.775, 3.921, 5.088], [4.393, 7.868, 5.926], [2.834, 4.662, 7.344], [1.799, 6.564, 4.185], [0.641, 8.677, 6.265], [9.72, 6.046, 1.809], [4.56, 6.626, 7.965], [4.516, 7.977, 2.987], [6.29, 11.161, 8.641], [7.985, 9.392, 9.588], [9.355, 3.453, 9.133], [7.093, 6.084, 1.775], [10.894, 10.675, 10.475], [9.587, 4.354, 11.18], [8.27, 8.466, 2.882], [2.243, 3.802, 10.273], [9.181, 2.164, 0.55], [4.004, 7.915, 10.67], [6.06, 0.757, 6.023], [7.203, 4.014, 11.014], [0.305, 10.967, 2.314], [3.493, 2.739, 1.07], [7.581, 2.959, 6.429], [4.299, 5.241, 0.276], [3.07, 4.651, 2.842], [10.161, 8.8, 0.856], [9.567, 6.993, 10.599]], "Si": [[1.853, 4.954, 3.817], [1.562, 11.144, 3.373], [2.961, 1.217, 1.047], [7.262, 11.135, 5.364], [4.4, 5.132, 7.409], [8.483, 3.055, 10.551], [6.443, 9.652, 9.286], [4.121, 8.378, 7.469]], "Ta": [[8.313, 6.679, 3.174], [3.611, 9.692, 11.057], [0.074, 7.56, 4.778], [5.895, 2.899, 5.751]]}}, "structure_relaxed_by_dft": {"cubic_cell_side_angstrom": 11.126, "positions_angstrom": {"Hf": [[3.363, 2.945, 8.687], [7.976, 1.719, 2.594], [0.919, 4.23, 6.82], [4.509, 0.132, 7.226], [5.81, 7.853, 4.168], [0.455, 2.34, 4.286], [0.054, 3.792, 9.866], [0.697, 7.322, 7.929], [0.1, 7.134, 0.666], [9.66, 8.877, 9.801], [10.564, 9.989, 6.224], [10.557, 0.887, 0.626], [2.644, 7.866, 2.7], [5.773, 0.955, 10.78], [9.25, 9.52, 2.536], [7.982, 5.959, 11.082], [4.849, 6.179, 9.834], [1.109, 0.548, 9.124], [10.15, 4.023, 1.723], [2.349, 4.522, 0.887]], "La": [[8.846, 1.364, 8.034], [5.538, 4.024, 1.876]], "O": [[1.224, 2.712, 8.192], [6.593, 6.017, 4.253], [3.5, 9.799, 6.469], [0.307, 6.057, 6.159], [11.097, 0.238, 7.533], [6.365, 1.766, 1.392], [2.308, 9.991, 9.525], [0.263, 7.71, 2.713], [0.349, 2.813, 0.796], [4.571, 2.237, 10.11], [4.911, 4.411, 8.605], [2.075, 0.9, 2.798], [8.767, 0.064, 1.481], [10.226, 8.712, 7.828], [10.011, 9.039, 4.449], [3.961, 0.16, 0.817], [5.455, 9.918, 10.537], [2.026, 9.46, 3.777], [10.055, 2.216, 3.049], [2.072, 6.549, 1.292], [0.803, 4.265, 2.939], [0.369, 5.296, 8.504], [8.263, 4.085, 2.741], [7.911, 0.008, 3.796], [6.426, 2.562, 3.896], [2.204, 9.106, 1.139], [6.593, 6.894, 10.021], [4.46, 2.168, 6.803], [0.423, 5.156, 0.308], [0.539, 7.88, 9.931], [2.578, 7.718, 7.718], [1.582, 0.77, 0.178], [7.541, 1.684, 10.026], [10.747, 2.957, 5.879], [5.287, 4.517, 5.931], [5.202, 9.059, 7.978], [8.635, 10.778, 6.258], [9.604, 6.278, 4.366], [10.708, 1.763, 9.839], [3.028, 0.922, 8.388], [0.529, 0.314, 4.749], [6.666, 9.264, 5.249], [1.971, 3.715, 4.988], [4.368, 7.638, 5.492], [2.916, 4.63, 7.22], [1.881, 6.426, 4.184], [0.747, 8.466, 6.018], [9.526, 6.105, 1.639], [4.725, 6.656, 7.689], [4.585, 8.089, 2.656], [6.043, 0.175, 8.611], [7.79, 9.461, 9.237], [9.064, 3.394, 8.973], [6.843, 6.061, 1.61], [10.648, 10.584, 10.254], [9.396, 4.397, 10.951], [7.837, 8.061, 3.024], [2.216, 3.862, 10.114], [8.946, 2.398, 0.796], [3.825, 7.785, 10.363], [6.119, 0.581, 5.794], [6.996, 4.132, 10.832], [11.096, 10.636, 2.303], [3.24, 2.692, 1.401], [7.573, 2.759, 6.612], [4.213, 5.115, 0.272], [3.414, 4.79, 2.9], [9.742, 8.69, 0.81], [9.42, 6.935, 10.158]], "Si": [[2.106, 4.846, 3.809], [1.189, 10.74, 3.379], [2.735, 1.177, 1.259], [7.331, 10.707, 5.265], [4.48, 5.131, 7.177], [8.267, 3.137, 10.455], [6.22, 9.703, 9.081], [3.965, 8.233, 6.984]], "Ta": [[8.107, 6.075, 3.139], [3.382, 9.507, 10.895], [0.028, 7.336, 4.595], [6.023, 2.722, 5.728]]}}, "run_times": ["melt and quench on the learned potential PET-MAD-S 1.6 (with VASP's single points, to correct its pressure), 6 runs (97 to 103 atoms): 5,239 to 7,004 s each on 4 vCPUs (AMD EPYC, Intel Xeon).", "r²SCAN+rVV10 relaxation in VASP, 6 runs (97 to 103 atoms): 524 to 2,275 s each on 16 vCPUs (AMD EPYC, Intel Xeon).", "r²SCAN response to a field in VASP, 4 runs (97 to 103 atoms): 1,368 to 3,662 s each on 16 vCPUs (AMD EPYC, Intel Xeon).", "r²SCAN+rVV10 force constants in VASP, 4 runs (97 to 103 atoms): 525 to 723 s each on 16 vCPUs (AMD EPYC, Intel Xeon).", "r²SCAN+rVV10 elastic constants in VASP, 6 runs (97 to 103 atoms): 1,335 to 1,635 s each on 16 vCPUs (AMD EPYC, Intel Xeon).", "HSE06 levels in VASP, 4 runs (97 to 103 atoms): 300 to 457 s each on 16 vCPUs (AMD EPYC, Intel Xeon).", "r²SCAN optical spectrum in VASP, 4 runs (97 to 103 atoms): 629 to 1,157 s each on 16 vCPUs (AMD EPYC, Intel Xeon)."]}